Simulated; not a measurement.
{"formula": "Hg2MoF5", "space_group": "C2/m", "property": "magnetic ground state among collinear orders", "method": {"name": "r²SCAN+U (U = 2.7 eV on Mo)", "program": "dft", "known_error": "On oxides and halides with a U in our tests, it told rightly whether a magnet has a net moment or is an antiferromagnet in 158 of 184, missed measured ordered moments by 0.3 μB on average, and gave an order to 10 of 11 that really have none. Its competing phases and elements may have used any of our builds. Put on one zero, their energies agreed within 0.13 meV per atom in nine of ten, but about one magnetic run in fifty ended in another state."}, "notes": ["The moments are spins alone, and a site's is that within a sphere whose radius is about 0.4 of its atom's shortest bond. That holds only a third to three quarters of a 4d or 5d ion's spin.", "The values with spin–orbit coupling rest on a further run, with no atom moved and the spins started along c. All the others leave it out."], "caution": "Some of these results are doubtful; see the notes after them.", "values": {"magnetic_order": "antiferromagnetic", "kind_of_order_is_decided_in_this_method": true, "net_moment_μB_per_formula_unit": 0.0, "site_moments_μB": {"Mo": [1.14, -1.14]}, "with_spin_orbit": {"sizes_of_spin_moments_μB": {"Mo": 1.14}}, "without_it_on_the_same_k_points": {"sizes_of_spin_moments_μB": {"Mo": 1.14}}, "list_of_orders": [{"order": "the ground state's order (spins opposed in all of the Mo–Mo pairs at 4.18 Å and all at 6.27 Å)", "energy_meV_per_magnetic_atom": -12.3}, {"order": "spins opposed in all of the Mo–Mo pairs at 4.18 Å and half at 6.27 Å", "energy_meV_per_magnetic_atom": -12.2}, {"order": "spins opposed in all of the Mo–Mo pairs at 4.18 Å and none at 6.27 Å", "energy_meV_per_magnetic_atom": -11.4}, {"order": "parallel spins", "energy_meV_per_magnetic_atom": 0}]}, "structure": {"cell": {"a": 9.714, "b": 7.92, "c": 4.184, "beta": 113.41}, "sites": [["Hg", "4i", 0.098, 0, 0.8396], ["Mo", "2b", 0, 0.5, 0], ["F", "2d", 0, 0.5, 0.5], ["F", "8j", 0.1571, 0.3315, 0.1379]], "relaxed_in": "r²SCAN+U (U = 2.7 eV on Mo)", "starting_structure": "a calculated one from the Alexandria database"}, "ground_state": {"method": "r²SCAN+U", "program": "dft", "energy_above_hull_meV_per_atom": 101}, "notes_on_the_results": {"notes": ["By their coarse meshes of k-points, the list's energies can be several meV off.", "Spins are opposed in all of the Mo–Mo pairs at 4.18 Å. The pairs that F bridges at over 140° are Mo–F–Mo at 4.18 Å (180°), all opposed.", "This is the lowest state found from 18 collinear starts. The list's distances and energies, per Mo, are from rougher runs with fewer k-points, on one structure close to the final one. With the two compared states relaxed and with the full k-points, this state lies 15.8 meV per Mo below parallel spins. The list leaves out further states, from +1.5 up.", "Parallel spins gain 42 meV per Mo by a distortion that changes the crystal's symmetry, to which an opposed order led, and the comparison allows for that.", "The electrons with a U may settle in several states, and this is the lowest that a search found in this cell.", "The crystal comes out as a metal with its U, which suits insulators: a U favours moments, and an order of charges or orbitals that would open a gap can be missed."]}}